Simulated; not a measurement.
{"formula": "SeCl4", "space_group": "C2/c", "property": "relaxed structure and ground state", "method": {"name": "LAK", "program": "VASP 6.6.1", "in_general": "The crystal is relaxed with density functional theory in VASP, a plane-wave PAW code, using LAK, a meta-GGA functional, with spin. DFT starts from a learned potential's guess (PET-MAD or PET-OMat) where that lies near the starting structure, and from the starting structure too where the guess goes far. A few collinear magnetic orders are tried wherever a moment survives, and the relaxation keeps the starting symmetry unless such an order lowers it. All this is at 0 K, for perfectly ordered crystals, without zero-point energy, spin–orbit coupling, a Hubbard U or long-range dispersion forces. VASP gives the energies, forces and stresses, and our own optimiser moves the atoms and the cell, with the stress corrected for the finite cutoff."}, "values": {"volume_Å3_per_atom": 27.09, "density_g_per_cm3": 2.71, "formation_energy_eV_per_atom": -0.492, "band_gap_eV": 3.11, "least_direct_gap_eV": 3.17, "magnetic_order": "none"}, "structure": {"cell": {"a": 16.445, "b": 9.901, "c": 14.939, "beta": 117.02}, "sites": [["Se", "8f", 0.003, 0.2303, 0.3934], ["Se", "8f", 0.1436, 0.4701, 0.8187], ["Cl", "8f", 0.0008, 0.4868, 0.8751], ["Cl", "8f", 0.0013, 0.0084, 0.3762], ["Cl", "8f", 0.1073, 0.2439, 0.0634], ["Cl", "8f", 0.117, 0.2421, 0.5442], ["Cl", "8f", 0.1299, 0.2462, 0.8076], ["Cl", "8f", 0.1328, 0.2483, 0.3157], ["Cl", "8f", 0.241, 0.4864, 0.756], ["Cl", "8f", 0.2432, 0.4739, 0.9794]], "relaxed_in": "LAK", "starting_structure": "a measured one from the Crystallography Open Database", "before_relaxation": {"space_group": "C2/c", "cell": {"a": 16.548, "b": 9.81, "c": 15.029, "beta": 116.95}, "sites": [["Se", "8f", 0.0031, 0.2327, 0.3896], ["Se", "8f", 0.1404, 0.4714, 0.8175], ["Cl", "8f", 0.0012, 0.486, 0.8734], ["Cl", "8f", 0.0019, 0.0126, 0.3757], ["Cl", "8f", 0.1036, 0.2456, 0.0665], ["Cl", "8f", 0.114, 0.2448, 0.5376], ["Cl", "8f", 0.1299, 0.2492, 0.8092], ["Cl", "8f", 0.1309, 0.2475, 0.3143], ["Cl", "8f", 0.2363, 0.4841, 0.7573], ["Cl", "8f", 0.239, 0.4748, 0.9737]]}}, "measured": ["Measured at an unlisted temperature: a = 16.548 Å, b = 9.810 Å, c = 15.029 Å and β = 116.95° (Zeitschrift für Naturforschung B 36, 1516, 1981; COD 7221331). The relaxed volume is 0.4% smaller. In the measured cell, the relaxed fractional coordinates put every atom within 0.10 Å of its measured place."], "notes_on_the_results": {"notes": ["Relaxed SeCl₄: space group C2/c, 40 atoms in the primitive cell, 27.09 Å³ per atom, 2.71 g/cm³", "Neighbours: Se1 and Se2 have 6 Cl (3 at 2.18 to 2.23 and 3 at 2.79 to 2.91 Å) [SeCl₃ trigonal pyramid]. Cl1 has 3 Se (1 at 2.79, 1 at 2.81 and 1 at 2.84 Å). Cl2, Cl3, Cl4, Cl5, Cl7 and Cl8 have 1 Se at 2.18 to 2.23 Å. Cl6 has 3 Se (1 at 2.79, 1 at 2.86 and 1 at 2.91 Å).", "The strongest bonds, judged by their lengths, form separate Se₄Cl₁₆ groups, and the shortest contact between those is Cl–Cl at 3.51 Å.", "Formation energy: −0.492 eV per atom, from trigonal Se (space group P3_121) and Cl₂ molecules.", "Magnetism: no moments survive from a start with parallel spins.", "Band gap (LAK): 3.11 eV, indirect, from a point near k = (0.83, 0, −0.55) to a point near k = (0, 0.48, 0). The least direct gap is 3.17 eV, at a point near k = (0.04, 0.49, 0). Here k is in the reciprocal axes of the conventional cell."]}, "run_times": {"this_calculation": ["The learned potential PET-MAD, first guess at the structure, which DFT may not use (40 atoms): 12 s on 4 vCPUs (AMD EPYC).", "VASP, LAK single point (40 atoms, 9 k-points, spin-polarised, light settings): 8.7 min on 16 vCPUs (AMD EPYC).", "The learned potential PET-OMat, finite-difference Hessian to precondition DFT's relaxation, 2 runs (40 atoms): 13 to 14 s each on 4 vCPUs (AMD EPYC).", "VASP, LAK relaxation, 2 runs (40 atoms): 12 min (18 k-points, 3 steps) and 15 min (9 k-points, 6 steps) on 16 vCPUs.", "VASP, LAK single point with band energies (40 atoms, 15 k-points, bands at 168 k-points): 81 min on 16 vCPUs (Intel Xeon).", "Together these used 31 vCPU-hours."]}}